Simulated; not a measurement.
{"formula": "KCu4S3", "space_group": "P4/mmm", "property": "surface energy and work function", "of": {"face": "(1 0 2)", "termination": "Cu, with Cu at 0.41 Å and S at 0.69 Å beneath it as cut"}, "method": {"name": "r²SCAN on a slab", "program": "dft", "known_error": "In our r²SCAN tests, work functions were 0.2 eV too low on average and up to 0.7 (37 faces of 16 crystals), and five elements' mean surface energies within 21% of measurement; compounds' are untested."}, "notes": ["The surface stress is rough: in our test on one face of a metal, it went from 0.8 to 1.9 N/m with the mesh and the thickness.", "The cut breaks 10.7 Cu–Cu (2.72 to 2.98 Å), 8.6 Cu–S (2.30 to 2.44 Å) and 8.6 K–S (3.33 Å) bonds per nm², for the two new faces together.", "The slab is bare and stoichiometric. A learned potential (PET-OMat) chose its cut and starting positions, from which r²SCAN relaxed it. A reconstruction may have been missed, and no other thickness was tried."], "caution": "Some of these results are doubtful; see the notes after them.", "structure": {"cell": {"a": 3.849, "c": 9.335}, "sites": [["K", "1a", 0, 0, 0], ["Cu", "4i", 0, 0.5, 0.3402], ["S", "1b", 0, 0, 0.5], ["S", "2h", 0.5, 0.5, 0.2062]], "relaxed_in": "r²SCAN", "starting_structure": "a calculated one from the Materials Project", "slab": {"atoms": 32, "thickness_A": 11.9, "surface_cell": {"a": 3.85, "b": 12.1, "gamma": 90.0}}}, "values": {"surface_energy_J_per_m2": 0.28, "work_function_eV": 4.65, "tensile_surface_stress_averaged_over_directions_N_per_m": 0.0, "outer_atoms_move_out_from_slab_middle_A": {"Cu": -0.68}}, "ground_state": {"method": "r²SCAN", "program": "dft", "energy_above_hull_meV_per_atom": 3, "magnetic_order": "none"}, "notes_on_the_results": {"notes": ["The atoms of so soft a crystal can stay where the learned potential left them, with forces under the limit, so the outer atoms' moves are unsure."]}, "run_times": {"this_property": ["The learned potential PET-OMat, first guess at the structure, which DFT may not use (8 atoms): 10 s on 4 vCPUs (Intel Xeon).", "The learned potential PET-OMat, screening and relaxations of candidate slabs, 3 runs (at most 112 atoms): from 33 s (1 face) to 9.6 min (13 faces) on 16 vCPUs (AMD EPYC), summing to 11 min.", "r²SCAN relaxation in a fixed cell, 2 runs (32 atoms, cell with vacuum): 82 s (49 k-points, 3 steps) and 2.6 min (30 k-points, 5 steps) on 4 vCPUs (Intel Xeon 6975P-C).", "r²SCAN relaxation in a fixed cell (24 atoms, 40 k-points, cell with vacuum, 5 steps): 51 s on 16 vCPUs (Intel Xeon).", "r²SCAN single point, 5 runs: from 42 s (16 atoms, 700 k-points) to 4.5 min (32 atoms, 75 k-points, cell with vacuum) on 4 vCPUs (Intel Xeon), summing to 9.3 min.", "r²SCAN single point (24 atoms, 90 k-points, cell with vacuum): 66 s on 16 vCPUs (AMD EPYC).", "Together these used 4.4 vCPU-hours.", "These runs were for 3 cuts of its faces together."]}}